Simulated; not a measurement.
{"formula": "Ba3Ca2Au4", "space_group": "C2/m", "property": "electric field gradients and quadrupole couplings", "method": {"name": "r²SCAN", "program": "dft", "known_error": "These runs use's own PAW data, which differ from the ground state's."}, "notes": ["The gradients are for atoms at rest. Vzz is the tensor's principal value of largest size. A coupling is the size of eQVzz/h, for the isotope's tabulated quadrupole moment Q (Stone, IAEA, INDC(NDS)-0833, 2021). A site's number counts its element's sites in the structure's order.", "Spin–orbit coupling is left out, which can move the gradients at and beside Au. In our tests it moved some heavy elements' by next to nothing, and Bi's in Bi₂Se₃ by over half."], "caution": "Some of these results are doubtful; see the notes after them.", "structure": {"cell": {"a": 13.944, "b": 4.555, "c": 10.339, "beta": 115.78}, "sites": [["Ba", "2a", 0, 0, 0], ["Ba", "4i", 0.3832, 0, 0.283], ["Ca", "4i", 0.3179, 0, 0.6498], ["Au", "4i", 0.0833, 0, 0.44], ["Au", "4i", 0.2929, 0, 0.9282]], "relaxed_in": "r²SCAN", "starting_structure": "a calculated one from the Alexandria database"}, "values": {"sites": {"Ba1": {"Vzz_1e21_V_per_m2": 5.03, "asymmetry": 0.82, "isotope": "137Ba", "quadrupole_coupling_size_MHz": 28.7, "highest_NQR_line_MHz": 15.9}, "Ba2": {"Vzz_1e21_V_per_m2": 7.36, "asymmetry": 0.32, "isotope": "137Ba", "quadrupole_coupling_size_MHz": 42.0, "highest_NQR_line_MHz": 21.4}, "Ca": {"Vzz_1e21_V_per_m2": 1.25, "asymmetry": 0.76, "isotope": "43Ca", "quadrupole_coupling_size_MHz": 1.24, "highest_NQR_line_MHz": 0.248}, "Au1": {"Vzz_1e21_V_per_m2": -18.0, "asymmetry": 0.3, "Vzz_axis": "at 51° to its shortest bond (to Ca)", "isotope": "197Au", "quadrupole_coupling_size_MHz": 238, "highest_NQR_line_MHz": 121}, "Au2": {"Vzz_1e21_V_per_m2": 14.1, "asymmetry": 0.57, "Vzz_axis": "at 60° to its shortest bond (to Ca)", "isotope": "197Au", "quadrupole_coupling_size_MHz": 186, "highest_NQR_line_MHz": 98.2}}}, "ground_state": {"method": "r²SCAN", "program": "dft", "energy_above_hull_meV_per_atom": 74, "magnetic_order": "none"}, "notes_on_the_results": {"notes": ["By Löwdin's projections in the DFT code, Au1's d orbitals hold 9.69 electrons, and dxy + dx²−y² − (dxz + dyz)/2 − dz² is 0.00, with z along the axis of Vzz; Au2's d orbitals hold 9.73 electrons, and dxy + dx²−y² − (dxz + dyz)/2 − dz² is +0.01, with z along the axis of Vzz. These counts move charge from anions to cations, so they compare only between sites with like neighbours, and to about 0.03 electron. A positive imbalance makes Vzz more positive, but uneven p orbitals, which aren't counted, often outweigh it.", "The gradient at Au1 and Au2 is less sure than the known error says. Those of linear gold(I) were 11 to 38% too small, and those of square-planar gold(III) up to 1.9 mm/s off, most of all where the measured one is near zero.", "At Ba1, Ba2 and Ca, a coarser mesh of k-points may change the gradient by up to a quarter, or by 0.04 × 10²¹ V/m² where it is small.", "Where the asymmetry is near 1, Vzz's sign and axis say little."]}, "run_times": {"this_property": ["r²SCAN single point with electric field gradients (9 atoms, 1,470 k-points): 2.0 min on 16 vCPUs (Intel Xeon).", "r²SCAN single point with electric field gradients on a coarser k-mesh as a check (9 atoms, 735 k-points): 2.9 min on 4 vCPUs (Intel Xeon).", "r²SCAN single point (9 atoms, 300 k-points): 21 s on 16 vCPUs (AMD EPYC).", "Together these used 49 vCPU-minutes."]}}